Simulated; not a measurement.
{"formula": "C18H8N4Se2Te2", "space_group": "P-1", "property": "orbital make-up of the electronic states", "method": {"name": "r²SCAN+rVV10, with Löwdin's projections of the states", "program": "our DFT code", "known_error": "In our tests on 61 crystals, our DFT code and VASP agreed within 0.05 eV on a centre and 1 point on a share nine times in ten, but another choice of orbitals often changes a share by 10 to 60% of itself, and typically moves a centre by 0.1 eV, or by 0.3 for an early metal's d and 0.7 for a metal's p."}, "notes": ["Our DFT code projects the states on free atoms' orbitals, made orthogonal by Löwdin's method, and our own script averages over energy, so counts and shares are approximate.", "A shell's centre is the mean energy of the middle 80% of its filled states, over all its element's atoms, and its marks are the means around their 10% and 90% points. Its count includes its share of the bonds, so a formally empty shell has one too.", "Energies are from the Fermi level, and states are counted down to −12 eV, or −17 for Te 5s. A shell may have gaps between its marks, so its centre is a mean and needn't be a level. Weight in a distant band can pull a mark far out, and the centre too.", "Densities of states are of both spins, and are converged to about 5%, except beside narrow peaks and in dips. Those at the Fermi level are averaged over about 0.1 eV, so beside a steep edge they take in its tail.", "The rest of the states lies in shells that aren't named, such as most elements' outer s, or in no orbital, as between the atoms.", "These states are calculated without spin–orbit coupling, which would split Se 4p and Te 5p."], "caution": "Some of these results are doubtful; see the notes after them.", "values": {"filled_shells": {"C 2p": {"electrons_per_atom": 2.7, "centre_eV": -5.79, "lower_mark_eV": -10.2, "upper_mark_eV": -2.4}, "H 1s": {"electrons_per_atom": 0.6, "centre_eV": -7.14, "lower_mark_eV": -10.1, "upper_mark_eV": -4.0}, "N 2p": {"electrons_per_atom": 3.5, "centre_eV": -4.58, "lower_mark_eV": -6.0, "upper_mark_eV": -2.7}, "Te 5s": {"electrons_per_atom": 1.7, "centre_eV": -11.17, "lower_mark_eV": -14.1, "upper_mark_eV": -5.0}, "Te 5p": {"electrons_per_atom": 3.4, "centre_eV": -3.69, "lower_mark_eV": -7.1, "upper_mark_eV": -1.1}, "Se 4p": {"electrons_per_atom": 3.7, "centre_eV": -4.35, "lower_mark_eV": -8.0, "upper_mark_eV": -1.5}}, "states_at_the_fermi_level_per_eV_per_atom": 0.051, "mean_states_per_eV_per_atom_in_ranges_from_the_fermi_level": {"−1.5 to 0 eV": 0.1, "−0.3 to 0 eV": 0.1, "0 to 0.3 eV": 0.069, "0 to 1.5 eV": 0.039}, "shares_at_the_fermi_level_percent": {"C 2p": 54, "N 2p": 19, "Te 5p": 14, "Se 4p": 10, "the rest": 2}, "states_at_the_fermi_level_per_eV_per_atom_of_its_element": {"C 2p": 0.052, "H 1s": 0.0, "N 2p": 0.084, "Te 5s": 0.002, "Te 5p": 0.12, "Se 4p": 0.088}}, "structure": {"cell": {"a": 3.827, "b": 7.347, "c": 16.066, "alpha": 86.84, "beta": 82.82, "gamma": 81.11}, "sites": [["C", "2i", 0.05, 0.0007, 0.0394], ["C", "2i", 0.0602, 0.6837, 0.4892], ["C", "2i", 0.0879, 0.3928, 0.5709], ["C", "2i", 0.1529, 0.5787, 0.5623], ["C", "2i", 0.1772, 0.1207, 0.1922], ["C", "2i", 0.2466, 0.9383, 0.2061], ["C", "2i", 0.3113, 0.6559, 0.6245], ["C", "2i", 0.3913, 0.8372, 0.6185], ["C", "2i", 0.4088, 0.555, 0.6969], ["H", "2i", 0.1084, 0.8254, 0.4808], ["H", "2i", 0.1606, 0.3092, 0.6255], ["H", "2i", 0.1985, 0.2194, 0.2383], ["H", "2i", 0.326, 0.878, 0.2651], ["N", "2i", 0.4683, 0.9844, 0.6167], ["N", "2i", 0.4936, 0.4779, 0.7581], ["Te", "2i", 0.2136, 0.7649, 0.112], ["Se", "2i", 0.0463, 0.2264, 0.0902]], "relaxed_in": "r²SCAN+rVV10", "starting_structure": "a measured one from the Crystallography Open Database"}, "ground_state": {"method": "r²SCAN+rVV10", "program": "our DFT code", "energy_above_hull_meV_per_atom": 453, "magnetic_order": "none"}, "notes_on_the_results": {"notes": ["What a shell has below the lowest energy that is counted, as in the 2s bands of N, O and F, is left out, so its count can be short. That limit may run through a band here, so the marks and centres of C 2p and H 1s may depend on it.", "Within 1.5 eV of the Fermi level the density of states, per eV and atom and averaged over about 0.1 eV, is highest (0.27) at −1.30 eV. It stays above half of that from −1.93 to −1.18 eV, which reaches beyond those 1.5 eV. Unaveraged, it is under 0.002, as in a gap or a very light band, from about +0.72 to +1.62 eV.", "The remaining notes are on the crystal's structure and ground state.", "The ground state's bands, in r²SCAN+rVV10, touch or overlap only slightly, and that functional can close a real gap."]}, "run_times": {"this_property": ["Our DFT code, r²SCAN+rVV10 single point with density of states (34 atoms, 150 k-points, 810-point k-mesh for the density of states): 4.2 min on 16 vCPUs (Intel Xeon)."]}}